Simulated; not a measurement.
{"series": "Capture at the levels of Cl_Si in silicon", "what_changes": "the charge", "about": "These values are gathered from the members' own records, and the series may have further members that aren't given here. A pair of members is compared in the methods that have both. The methods disagree on it if two put it in opposite orders, each by more than any stated margin, and it's otherwise too close to tell if one is within that margin. Signs are counted likewise. A percentage is null where the mean size is within the margin. Agreement between methods doesn't show that they're right.", "quantities": [{"quantity": "the level above the valence band, in eV", "methods_and_checks": ["DFT, in supercells of 120 to 224 sites, with the screened hybrid HSE06, r²SCAN with 1/ε∞ of exact exchange (DD-r²SCAN), the middle-range hybrid HISS and plain r²SCAN. Each has its own band edges and its own curves, along the line between the two charges' minima. A small v is a vacancy. HSE06's levels passed their lab check, missing 55 measured ones, mostly in Si, Ge and GaN, by 0.13 eV on average (10% of the gap), while HISS's and r²SCAN's failed it. HSE06's differences within a host missed by 0.14 eV, nearly their own mean size, its only three in oxides were about 0.4 eV too shallow, and no gate oxide or silicon nitride was checked."], "members": [{"member": "(+2/+1)", "note": "Its own record has further notes. It's outside the gap in r²SCAN.", "HSE06": 0.17, "DD-r²SCAN": 0.09, "r²SCAN": -0.06}, {"member": "(+1/0)", "note": "Its own record has further notes.", "HSE06": 0.76, "DD-r²SCAN": 0.66, "HISS": 0.92, "r²SCAN": 0.47}], "agreement": {"margin": 0.03, "all methods": {"on_each_pair's_order": {"disagree": 0}}, "DD-r²SCAN against HSE06": {"on_each_member's_sign": {"agree": 2, "disagree": 0}, "on_each_pair's_order": {"disagree": 0}, "mean_difference": -0.09, "mean_absolute_difference_as_percent_of_the_mean_size": 19.4, "mean_absolute_difference_in_changes_between_members_as_percent_of_their_mean_size": 3.4}, "r²SCAN against HSE06": {"on_each_pair's_order": {"disagree": 0}, "mean_difference": -0.26, "mean_absolute_difference_as_percent_of_the_mean_size": 55.9, "mean_absolute_difference_in_changes_between_members_as_percent_of_their_mean_size": 10.2}}}, {"quantity": "the mean of the two charges' relaxation energies, in eV", "methods_and_checks": ["DFT, in supercells of 120 to 224 sites, with the screened hybrid HSE06, r²SCAN with 1/ε∞ of exact exchange (DD-r²SCAN), the middle-range hybrid HISS and plain r²SCAN. Each has its own band edges and its own curves, along the line between the two charges' minima. A small v is a vacancy. These missed their lab check: 20 in HSE06, mostly in GaN, were too large by 0.17 eV on average (53% of their mean), as an offset and not a factor, though changes within a host were good to 28%."], "members": [{"member": "(+2/+1)", "note": "Its own record has further notes.", "HSE06": 0.08, "DD-r²SCAN": 0.08, "r²SCAN": 0.05}, {"member": "(+1/0)", "note": "Its own record has further notes.", "HSE06": 0.13, "DD-r²SCAN": 0.16, "HISS": 0.25, "r²SCAN": 0.1}], "agreement": {"margin": 0.03, "all methods": {"on_each_member's_sign": {"agree": 2, "disagree": 0}, "on_each_pair's_order": {"disagree": 0}}, "DD-r²SCAN against HSE06": {"on_each_member's_sign": {"agree": 2, "disagree": 0}, "on_each_pair's_order": {"disagree": 0}, "mean_difference": 0.015, "mean_absolute_difference_as_percent_of_the_mean_size": 14.3, "mean_absolute_difference_in_changes_between_members_as_percent_of_their_mean_size": 60.0}, "r²SCAN against HSE06": {"on_each_member's_sign": {"agree": 2, "disagree": 0}, "on_each_pair's_order": {"disagree": 0}, "mean_difference": -0.03, "mean_absolute_difference_as_percent_of_the_mean_size": 28.6, "mean_absolute_difference_in_changes_between_members_as_percent_of_their_mean_size": 0.0}}}, {"quantity": "the classical barrier to capturing a hole, in eV, where the level is in the gap and the curves give one under 2.5"}]}